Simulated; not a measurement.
{"formula": "Cs2I4O11", "space_group": "P2_1/c", "property": "point defect", "of": {"defect": "Cl on O's site", "site": ["O", "4e", 0.3975, 0.0349, 0.6078]}, "method": {"name": "DD-RSH-CAM supercell at one k-point, with the atoms held where r²SCAN left them after a search in PBEsol, and corrected for its size", "program": "VASP 6.6.1, with our DFT code for the band gap and the permittivities, and pydefect 0.10.1 for the correction", "known_error": "Seventeen donors' levels were 0.19 eV from measured ones on average, but the six deeper than 0.1 eV were 0.4 off and the worst 1.7."}, "notes": ["Charges from +1 to −1 were calculated, in a supercell of 136 atoms whose images lie 14.8 Å apart. There, at one mean-value k-point, away from Γ, VASP relaxed twelve defect structures with PBEsol, and then, with r²SCAN, the best at each charge that the defect held. A relaxation stops, often at its first step in the second functional, once it is predicted to gain under 4 meV more in the first or 8 meV in the second, and that gain is counted. One that runs out of steps may have up to 50 meV left. The size correction (after Kumagai and Oba) uses a static permittivity of 9 to 34 by axis. Of three sites it is on the one that is lowest at a charge of +1, by 0.07 and 1.33 eV in PBEsol. Its other charges were started only there, and on another site its levels may differ. Of the eleven sites that O has, only three were calculated.", "Only the nearest neighbours are listed, so longer bonds may be left out.", "In our tests on nine oxides of Zn, Cd or main-group metals, DD-RSH-CAM's gap was always wider than the measured one, by 0.7 eV on average. So this gap may be too wide, and levels may lie nearer one edge or both than is given.", "The remaining notes are on the crystal's structure and ground state.", "The gap in r²SCAN is typically 20 to 30% too narrow, by our tests."], "caution": "Some of these results are doubtful; see the notes after them.", "values": {"host_band_gap_eV": 5.87, "stable_charges": null, "transition_levels": [{"charges": "+1/-1", "above_valence_band_eV": null, "below_conduction_band_eV": null}]}, "structure": {"cell": {"a": 12.818, "b": 7.474, "c": 16.241, "beta": 121.85}, "sites": [["Cs", "4e", 0.1247, 0.2459, 0.0606], ["Cs", "4e", 0.37, 0.2474, 0.4288], ["I", "4e", 0.009, 0.5166, 0.2343], ["I", "4e", 0.2324, 0.7207, 0.731], ["I", "4e", 0.27, 0.7232, 0.4953], ["I", "4e", 0.4929, 0.037, 0.738], ["O", "4e", 0.0613, 0.7455, 0.7202], ["O", "4e", 0.0776, 0.5317, 0.8936], ["O", "4e", 0.1074, 0.1147, 0.2501], ["O", "4e", 0.1583, 0.6781, 0.6033], ["O", "4e", 0.1635, 0.548, 0.4208], ["O", "4e", 0.2371, 0.5387, 0.2347], ["O", "4e", 0.3286, 0.7066, 0.9201], ["O", "4e", 0.3867, 0.1142, 0.2433], ["O", "4e", 0.3975, 0.0349, 0.6078], ["O", "4e", 0.3979, 0.5791, 0.5774], ["O", "4e", 0.4109, 0.7452, 0.7521]], "relaxed_in": "r²SCAN", "starting_structure": "a measured one from the Crystallography Open Database"}, "ground_state": {"method": "r²SCAN", "program": "our DFT code", "energy_above_hull_meV_per_atom": 0, "magnetic_order": "none"}, "notes_on_the_results": {"notes": ["VASP then ran DD-RSH-CAM on three of the defect's structures and on the perfect cell, with the atoms held. Those are the states that were stable in r²SCAN or might become so, and the hybrid hasn't tested any other charge. The valence-band top is the perfect cell's highest level, moved by r²SCAN's step from its k-point to the true top, and the gap of 5.9 eV is DD-RSH-CAM's by our DFT code. These values leave out spin–orbit coupling, which narrows the ground state's gap by 0.07 eV. DD-RSH-CAM's share of exact exchange falls from 100% at short range to 29% at long range, which is the inverse of the crystal's electronic permittivity, and is half way between at 0.4 Å.", "The study in r²SCAN has these doubts. At a charge of −1, but for the move of the conduction-band bottom to HSE06's, electrons are bound hardly more deeply than in the perfect crystal, if at all, and may lie on the host. So that charge isn't counted. Whether a charge more negative than +1 is stable isn't known, since that turns on an energy that this method can't give. The hybrid ran only on its structures, so a level beside a charge of −1 isn't settled here either.", "As the Fermi level rises through the gap, the defect's charge seems to go from +1 to −1. (+1/−1) isn't settled, and came out 3.40 eV above the valence-band top and 2.47 eV below the conduction-band bottom. It takes more than one electron at once (negative U), and there the charge 0 lies 0.63 eV higher.", "Counting from the valence-band top, the study from r²SCAN's energies, in HSE06's gap of 4.3 eV, has (+1/−1) at 2.53 eV. That puts (+1/−1) 1.80 eV below HSE06's conduction-band bottom. Not all of that study's levels are settled.", "At a charge of +1, it has 2 I at 2.59 to 3.11 Å, 2 O at 3.09 to 3.15 Å and 2 Cs at 3.33 to 3.65 Å, where O had 2 I at 1.80 to 2.88 Å, 2 O at 2.78 Å and 2 Cs at 3.17 to 3.56 Å, and lies 0.3 Å off the site. At a charge of −1, it has 2 I at 2.60 to 3.02 Å and 2 Cs at 3.37 to 3.62 Å, where O had 2 I at 1.80 to 2.88 Å and 1 Cs at 3.17 Å, and lies 0.3 Å off the site, and 2 O atoms have moved 0.9 Å off their sites.", "At a charge of −1, DD-RSH-CAM leaves a force of 2.3 eV/Å, net of any in the perfect cell, on an atom, so that state might gain up to some tenths of an eV by relaxing."]}, "run_times": {"this_property": ["Our DFT code, r²SCAN DFPT permittivity and Born charges with their ground state (68 atoms, 12 k-points, further k-points of its own for the field's response): 3.5 min on 16 vCPUs (Intel Xeon).", "Our DFT code, RPA@r²SCAN dielectric matrix at one q-point with its ground state (68 atoms, 2 k-points, 5,513 empty bands, 100 eV screening cutoff): 31 min on 16 vCPUs (Intel Xeon).", "Our DFT code, DD-RSH-CAM single point (68 atoms, 4 k-points): 13 min on 32 vCPUs (Intel Xeon).", "Our DFT code, DD-RSH-CAM's screened stand-in single point with band energies (68 atoms, 4 k-points, bands at 2 k-points): 12 min on 32 vCPUs (Intel Xeon).", "Our DFT code, r²SCAN single point (68 atoms, 12 k-points): 31 s on 16 vCPUs (Intel Xeon).", "Our DFT code, HSE06 single point with band energies (68 atoms, 4 k-points, bands at 2 k-points): 6.9 min on 32 vCPUs (Intel Xeon).", "Our DFT code, r²SCAN single point with band energies (68 atoms, 16 k-points, bands at 4 k-points): 35 s on 16 vCPUs (Intel Xeon).", "Our DFT code, r²SCAN DFPT Γ-point phonons, permittivity and Born charges with their ground state (68 atoms, 12 k-points, further k-points of its own for the field's response): 17 min on 16 vCPUs (Intel Xeon).", "pydefect, finite-size charge corrections, 13 runs: 2 to 4 s each on 4 vCPUs (AMD EPYC), summing to 33 s.", "Its runs, timed or not, include those on the perfect crystal, and the semilocal search for the defect's structures."]}}